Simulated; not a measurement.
{"material": "amorphous Sb₅₆Se₄₄", "nominal_atomic_percent": {"Sb": 56.0, "Se": 44.0}, "how_its_cells_were_made": "A learned potential (a NEP) cooled 6 melts of about 100 atoms (starting temperature 1200 K) at 0.7 K/ps, under 0.3 GPa, and another, PET-MAD, annealed them. VASP, in r²SCAN+rVV10 without spin, then relaxed each glass's atoms and volume at 0 K. The melts were cooled under a load, which was chosen to bring six trial glasses near their measured densities. So fast a quench leaves more disorder than a real glass has, and the composition may really crystallise or unmix.", "cell": "Number 4 of 6. One cell's values scatter about the glass's.", "atoms_in_the_cell": {"Sb": 56, "Se": 44}, "structure": {"method": "A learned potential's quench, last relaxed in r²SCAN+rVV10 by our DFT code.", "cubic_cell_side_angstrom": 14.637, "positions_angstrom": {"Sb": [[13.51, 14.29, 8.68], [1.07, 7.42, 11.09], [9.88, 8.78, 4.58], [11.35, 7.82, 6.91], [10.87, 13.7, 7.5], [4.69, 6.26, 0.53], [9.97, 12.79, 4.89], [14.39, 13.26, 6.01], [3.05, 5.41, 2.74], [0.89, 3.8, 8.51], [0.7, 6.95, 0.33], [9.98, 4.44, 4.72], [5.72, 12.45, 10.61], [0.76, 10.41, 8.53], [1.36, 1.92, 5.35], [13.36, 5.11, 10.88], [5.89, 12.61, 4.24], [8.91, 1.18, 8.18], [12.86, 2.04, 13.29], [13.93, 13.26, 2.54], [11.9, 2.25, 1.97], [7.01, 0.24, 14.11], [6.7, 9.78, 1.91], [2.59, 3.0, 1.23], [12.84, 13.04, 14.47], [11.69, 5.95, 13.07], [4.65, 13.76, 12.92], [9.3, 8.8, 11.52], [5.26, 1.93, 10.31], [2.6, 12.56, 5.87], [5.62, 8.36, 8.37], [10.89, 8.98, 0.43], [3.72, 12.31, 0.6], [4.78, 4.64, 11.4], [6.71, 10.53, 12.54], [3.41, 1.65, 12.56], [11.61, 3.15, 9.55], [3.54, 14.2, 3.68], [4.68, 9.73, 14.46], [0.84, 11.14, 12.08], [8.77, 4.74, 0.57], [5.97, 9.31, 5.62], [1.14, 0.68, 11.01], [7.79, 0.13, 4.7], [1.83, 8.7, 4.79], [13.33, 6.34, 3.39], [7.71, 7.02, 5.37], [8.59, 12.49, 13.57], [5.31, 2.22, 2.05], [5.42, 4.36, 4.0], [8.41, 5.37, 9.38], [4.68, 5.85, 7.25], [8.44, 13.46, 10.84], [6.1, 3.78, 14.39], [11.19, 10.99, 8.39], [12.49, 10.84, 3.43]], "Se": [[14.18, 8.28, 13.05], [10.67, 11.29, 1.57], [0.81, 1.96, 2.8], [8.27, 8.58, 0.17], [11.12, 10.18, 12.74], [2.3, 12.89, 10.81], [7.54, 1.42, 11.77], [1.33, 11.48, 14.64], [10.62, 5.35, 7.16], [11.01, 0.21, 14.47], [4.25, 8.03, 4.07], [11.9, 1.03, 11.03], [9.26, 2.66, 2.14], [13.58, 7.12, 5.88], [9.92, 1.92, 5.97], [12.45, 3.69, 4.26], [10.83, 7.01, 10.4], [2.69, 9.53, 11.2], [2.41, 1.71, 8.75], [2.66, 9.07, 7.2], [13.52, 5.09, 0.42], [14.02, 8.39, 9.33], [12.97, 12.08, 10.06], [8.96, 10.82, 9.81], [2.01, 11.13, 3.8], [12.11, 0.22, 3.58], [0.33, 3.4, 11.97], [13.81, 8.95, 2.22], [3.24, 5.6, 9.45], [2.62, 5.85, 13.5], [7.02, 6.12, 2.85], [13.84, 10.73, 6.4], [8.16, 7.74, 8.25], [6.92, 14.53, 7.12], [13.28, 2.54, 7.64], [6.8, 6.23, 11.34], [10.77, 6.6, 3.02], [8.87, 10.88, 6.27], [1.54, 4.39, 6.02], [10.07, 3.87, 13.06], [6.59, 4.21, 7.79], [3.93, 1.62, 5.27], [6.94, 12.43, 1.82], [0.08, 0.27, 13.84]]}}, "density": {"method": "The volume that VASP's r²SCAN+rVV10 gave after the learned potential's quench.", "known_error": "It was about 4% under the measured density in 32 chalcogenide glasses and films.", "g_per_cm3": 5.45}, "thermal_conductivity": {"method": "Calculated by the harmonic theory of Allen and Feldman, in r²SCAN+rVV10 without spin, by our plane-wave PAW DFT code. That relaxed the cell's atoms again at its volume, to 0.003 eV/Å, and found its force constants by perturbation theory, at 300 eV and Γ. They were interpolated to 4×4×4 wavevectors, with the long-ranged forces of the Born charges. A mode's diffusivity sums its couplings to the others by the heat flux, and we gave that sum's delta function a Gaussian's standard deviation of 0.33 meV, which is four spacings of the lower half of the modes. The modes have Bose–Einstein statistics, and the structure is frozen at every temperature. Anharmonicity, the long free paths of sound waves, any electrons' heat and a film's interfaces are left out.", "known_error": "It usually reads low, and it failed its check on changes. For about 35 chalcogenide glasses and films at room temperature, it gave a median of about 0.75 of the measured value, and 0.6 to 1.15 for eight in ten. Most bulk selenides read about 0.7, as did Ge₂Sb₂Te₅, the best-measured film, while one laboratory's films and two Te-rich glasses mostly read high. It followed the changes among bulk Ge–Ga–Se glasses, but among like tellurides it did worse than assuming none. Other temperatures are unchecked, and many such glasses soften or crystallise below 600 K.", "at_300_k_w_per_m_k": 0.16, "along_x_y_and_z_at_300_k_w_per_m_k": [0.159, 0.165, 0.156], "by_temperature_w_per_m_k": {"100 K": 0.145, "150 K": 0.154, "200 K": 0.157, "250 K": 0.159, "300 K": 0.16, "400 K": 0.161, "500 K": 0.162, "600 K": 0.162}}, "dielectric_response": {"method": "Perturbation theory in r²SCAN+rVV10 by our DFT code, on one shifted k-point, with the ions' part from the harmonic modes at Γ. One soft mode can dominate that part in a cell.", "known_error": "These weren't checked against measurements, and defect levels in a quenched cell's gap can inflate them. In 99 chalcogenide cells the electronic constant was a median 6% above that of a method in VASP, and the static one 9%. In this cell, the program warned that the k-points may be too few for this response.", "electronic_dielectric_constant": 14.5, "static_dielectric_constant": 31.1, "mean_born_charges_e": {"Sb": 1.91, "Se": -2.43}}, "run_times": ["r²SCAN+rVV10 relaxation, perturbation theory with a field and Allen–Feldman sums in our DFT code (100 atoms): 1,267 s on 16 vCPUs (AMD EPYC)."]}